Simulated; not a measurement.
{"formula": "Ar", "space_group": "P6_3/mmc", "property": "relaxed structure and formation energy", "method": {"name": "r²SCAN+rVV10", "program": "dft", "known_error": "On crystals of molecules or chains in our tests, it missed measured formation enthalpies by 0.07 eV per atom and volumes by 3% on average. Its competing phases and elements may have used any of our builds. Put on one zero, their energies agreed within 0.13 meV per atom in nine of ten, but about one magnetic run in fifty ended in another state."}, "notes": ["The hull is built from a list of measured and predicted phases of these elements, in the same method. Most of those were relaxed by a learned potential and then loosely by DFT, which in a few left the potential's cell as it was.", "In a crystal of molecules, the gap in r²SCAN+rVV10 was typically 35 to 45% narrower than by G₀W₀ in our tests."], "values": {"formation_energy_eV_per_atom": -0.107, "energy_above_hull_meV_per_atom": 0, "cohesive_energy_eV_per_atom": 0.11, "band_gap_eV": 9.52, "gap_is_direct": true, "least_direct_gap_eV": 9.52, "density_g_per_cm3": 1.9, "volume_Å3_per_atom": 34.84, "magnetic_order": "none", "dimensions_of_bonding": 0, "is_polar": false, "nearest_neighbours_Å": {"Ar–Ar": 3.67}, "neighbours": {"Ar": "12 Ar at 3.67 Å"}}, "measured": ["Measured on Ar (solid): band gap 14.2 eV (direct).", "Measured on Ar (fcc, Fm-3m): band gap 14.2 eV.", "Measured on Ar (fcc, Fm-3m): band gap 14.15 eV.", "Measured on Ar (Fm-3m): band gap 14.15 eV.", "Measured on Ar (solid): band gap 14.2 eV (ionization to conduction band bottom).", "Measured on Ar (solid, Fm-3m): band gap 14.16 eV (4.2 K, exciton absorption series limit).", "Measured on Ar (solid, Fm-3m): cohesive energy 7.7 kJ/mol (sublimation heat).", "Measured on Ar (fcc, Fm-3m): cohesive energy 1.84 kcal/mol, or 0.0798 eV per atom (heat of sublimation).", "Measured on Ar (solid, Fm-3m): cohesive energy 0.08 eV per atom (0 K).", "Measured on Ar (fcc, Fm-3m): density 1.65 g/cm³.", "Measured on Ar (solid, Fm-3m): density 1.65 g/cm³ (solid).", "Measured on Ar (solid, Fm-3m): density 1.67 g/cm³."], "structure": {"cell": {"a": 3.666, "c": 5.987}, "sites": [["Ar", "2c", "1/3", "2/3", 0.25]], "relaxed_in": "r²SCAN+rVV10", "before_relaxation": {"source": "a calculated one from the Materials Project", "space_group": "P6_3/mmc", "cell": {"a": 3.986, "c": 6.625}, "sites": [["Ar", "2c", "1/3", "2/3", 0.25]]}}, "notes_on_the_results": {"notes": ["DFT reaches this structure both by itself and after a learned potential has taken the relaxation's first steps. No distortion of lower symmetry was looked for, except any that an order of spins or orbitals brings, so the crystal may be unstable against one.", "Judged by their distances, the atoms aren't bonded to each other.", "The formation energy is relative to Ar atoms.", "Another structure of this formula, a measured one (COD 9011635) in space group Fm-3m, is level with the crystal, and has nearly the same volume.", "No moments survive from a start with parallel spins.", "The band gap is direct, at Γ."]}, "run_times": {"relaxation_and_ground_state": ["r²SCAN+rVV10 single point, 2 runs (2 atoms, 144 k-points, spin-polarised): 5 to 9 s each on 4 vCPUs.", "r²SCAN+rVV10 relaxation, 4 runs (2 atoms): from 5 s (75 k-points, 5 steps) to 8 s (700 k-points, 2 steps) on 4 vCPUs (Intel Xeon), summing to 25 s.", "r²SCAN+rVV10 single point with band energies, 2 runs (2 atoms, 196 k-points): 5 s (bands at 3 k-points) and 6 s (bands at 88 k-points) on 4 vCPUs (Intel Xeon).", "Together these used 3.3 vCPU-minutes."]}}